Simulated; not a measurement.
{"formula": "Ni5Te4", "space_group": "I4/m", "property": "orbital make-up of the electronic states", "method": {"name": "r²SCAN, with Löwdin's projections of the states", "program": "our DFT code", "known_error": "In our tests on 61 crystals, our DFT code and VASP agreed within 0.05 eV on a centre and 1 point on a share nine times in ten, but another choice of orbitals often changes a share by 10 to 60% of itself, and typically moves a centre by 0.1 eV, or by 0.3 for an early metal's d and 0.7 for a metal's p."}, "notes": ["Our DFT code projects the states on free atoms' orbitals, made orthogonal by Löwdin's method, and our own script averages over energy, so counts and shares are approximate.", "A shell's centre is the mean energy of the middle 80% of its filled states, over all its element's atoms, and its marks are the means around their 10% and 90% points. Its count includes its share of the bonds, so a formally empty shell has one too.", "Energies are from the Fermi level, and states are counted down to −12 eV, or −17 for Te 5s and Te 5p. A shell may have gaps between its marks, so its centre is a mean and needn't be a level. Weight in a distant band can pull a mark far out, and the centre too.", "Densities of states are of both spins, and are converged to about 5%, except beside narrow peaks and in dips. Those at the Fermi level are averaged over about 0.1 eV, so beside a steep edge they take in its tail.", "The rest of the states lies in shells that aren't named, such as most elements' outer s, or in no orbital, as between the atoms. Most metals' empty p shells aren't projected on, so their neighbours' counts and shares take in part of that weight.", "These states are calculated without spin–orbit coupling, which would split Te 5p."], "caution": "The crystal's structure or ground state is in some doubt; see the notes after the results.", "values": {"filled_shells": {"Ni 3d": {"electrons_per_atom": 8.9, "centre_eV": -1.95, "lower_mark_eV": -3.8, "upper_mark_eV": -0.7}, "Te 5s": {"electrons_per_atom": 1.9, "centre_eV": -12.28, "lower_mark_eV": -13.6, "upper_mark_eV": -7.4}, "Te 5p": {"electrons_per_atom": 4.3, "centre_eV": -4.32, "lower_mark_eV": -6.7, "upper_mark_eV": -1.2}}, "states_at_the_fermi_level_per_eV_per_atom": 0.71, "mean_states_per_eV_per_atom_in_ranges_from_the_fermi_level": {"−1.5 to 0 eV": 1.4, "−0.3 to 0 eV": 0.7, "0 to 0.3 eV": 0.67, "0 to 1.5 eV": 0.51}, "shares_at_the_fermi_level_percent": {"Ni 3d": 60, "Te 5p": 32, "Te 5s": 2, "the rest": 6}, "states_at_the_fermi_level_per_eV_per_atom_of_its_element": {"Ni 3d": 0.77, "Te 5s": 0.028, "Te 5p": 0.52}}, "structure": {"cell": {"a": 9.257, "c": 3.822}, "sites": [["Ni", "2a", 0, 0, 0], ["Ni", "8h", 0.3237, 0.406, 0], ["Te", "8h", 0.0813, 0.2657, 0]], "relaxed_in": "r²SCAN", "starting_structure": "a calculated one from the Open Quantum Materials Database"}, "ground_state": {"method": "r²SCAN", "program": "our DFT code", "energy_above_hull_meV_per_atom": 57, "magnetic_order": "antiferromagnetic", "kind_of_order_is_decided_in_this_method": false}, "notes_on_the_results": {"notes": ["Within 1.5 eV of the Fermi level the density of states, per eV and atom and averaged over about 0.1 eV, is highest (2.29) at −1.15 eV. It stays above half of that from −2.73 to −0.58 eV, which reaches beyond those 1.5 eV. Within 1.5 eV of the Fermi level it is lowest (0.35) at the upper end of that range.", "The remaining notes are on the crystal's structure and ground state.", "Another structure of this formula, one from our own calculations in space group Immm, lies 47 meV per atom below the crystal.", "The magnetic order is undecided, since the lowest states are too close to rank with confidence. DFT often gives a metal weak moments that the real one lacks, so this one's may not be real."]}, "run_times": {"this_property": ["Our DFT code, r²SCAN single point with density of states (9 atoms, 10×10×10 k-mesh, 19×19×19 k-mesh for the density of states, spin-polarised): 4.9 min on 16 vCPUs (AMD EPYC)."]}}